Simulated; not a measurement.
{"material": "amorphous Ti₅₇Te₄₃ oxide", "family": "optical oxide films and glasses", "design": {"base": "Ti", "second": "Te", "second_percent": 43, "third": null, "third_percent": 0, "fourth": null, "fourth_percent": 0}, "nominal_atomic_percent": {"O": 66.67, "Te": 14.33, "Ti": 19.0}, "method": "One cell of this glass, which learned potentials quenched from the melt and DFT then relaxed. One cell's values scatter about the glass's. Springs kept the hot anions from pairing. So fast a quench leaves more disorder than a real glass has, and the composition may really crystallise or unmix. VASP then calculated the cells in r²SCAN+rVV10 at one k-point, without spin. A cell counts as relaxed if no force is over 0.15 eV/Å. A learned potential proposes how the ions follow a strain or a field, and directions in which it slides are pinned. That can leave one cell's modulus a fifth too high. The moduli are Voigt's averages, an upper bound. Neighbours are counted within 1.32 times the cation's usual distance to its three nearest anions, and their means are over the cations. The mean bond length averages each kind of bond's median. The formation energy is from the elements' crystals and molecules, whose runs had their own cutoff and k-meshes, with no correction. The electrons' responses are plain r²SCAN's. The spectrum is of independent electrons on a finer mesh, with the empty bands raised by HSE06's shift. Tauc's line is fitted where α is 30,000 to 200,000 per cm, and no gap is given where it ends well below the cells' lowest transitions. The index is at 633 nm, from ε∞ in a finite field, with that spectrum's dispersion.", "check_against_measurements": {"summary": "Against measurements on dense films and bulk glasses of oxides and oxynitrides, this method's mean error, and its root-mean-square error in a change, were: density 1% low and 5% (45 cases); Young's modulus 18% low and 21% (29 cases); index 1% high and 3% (34 cases); dielectric constant κ 3% low and 37% (76 cases); Tauc gap 13% low and 23% (31 cases, and 1 with no value). Over amorphous materials of all sorts, they were 1% high and 2% for 50 bond lengths, and 1% high and 13% for 53 coordination numbers. No formation energy or thermal conductivity was compared.", "properties": {"density": {"bar": "met", "least_change_taken_as_resolved": "12%"}, "Young's modulus": {"bar": "missed, with an error in a change of 21% (23% among films), against a bar of 11% and 64% for predicting no change", "least_change_taken_as_resolved": "26%"}, "refractive index": {"bar": "missed, with an error in a change of 4.1% among films, against a bar of 3.5% and 19% for predicting no change", "least_change_taken_as_resolved": "7%"}, "dielectric constant κ": {"bar": "missed, with an error in a change of 37% (45% among films), against a bar of 15% and 90% for predicting no change", "least_change_taken_as_resolved": "57%"}, "Tauc gap": {"bar": "missed, with an error in a change of 23%, against a bar of 9% and 39% for predicting no change", "least_change_taken_as_resolved": "26%"}, "mean bond length": {"bar": "missed, with an error in a change of 2.7% among films, against a bar of 2% and 22% for predicting no change", "least_change_taken_as_resolved": "4%"}, "mean coordination number": {"bar": "missed, with an error in a change of 13% (15% among films), against a bar of 10% and 69% for predicting no change", "least_change_taken_as_resolved": "17%"}}}, "atoms_in_the_cell": {"O": 68, "Te": 15, "Ti": 19}, "density_g_per_cm3": 4.771, "youngs_modulus_gpa": 77.175, "mean_coordination": 4.853, "mean_bond_length_angstrom": 1.936, "formation_energy_ev_per_atom": -2.325, "static_dielectric_constant": 24.385, "refractive_index": 2.303, "tauc_gap_ev": 3.675, "bulk_modulus_gpa": 53.307, "shear_modulus_gpa": 30.656, "electronic_dielectric_constant": 4.984, "hse06_gap_between_levels_at_gamma_ev": 3.657, "failures": [], "structure_from_the_learned_potential": {"cubic_cell_side_angstrom": 10.984, "positions_angstrom": {"O": [[8.652, 7.302, 6.701], [4.403, 5.932, 10.696], [2.849, 0.619, 2.371], [3.152, 8.777, 9.998], [7.19, 9.248, 5.219], [4.424, 9.06, 5.656], [7.629, 5.052, 1.794], [10.049, 1.079, 10.045], [7.033, 4.871, 7.139], [2.0, 9.365, 1.165], [8.515, 2.975, 8.558], [8.911, 5.893, 8.775], [6.761, 4.692, 9.772], [3.186, 0.826, 5.239], [6.732, 0.815, 7.462], [6.968, 4.687, 4.437], [8.838, 7.39, 1.264], [0.942, 5.155, 4.455], [1.429, 9.862, 3.686], [5.148, 5.548, 2.204], [2.119, 9.191, 6.008], [0.628, 7.365, 2.872], [9.782, 9.143, 3.404], [7.864, 10.796, 2.827], [9.554, 9.899, 5.758], [1.991, 6.881, 0.491], [8.408, 9.688, 10.964], [2.025, 2.723, 3.633], [8.719, 2.141, 1.067], [10.723, 4.08, 8.937], [7.775, 9.712, 8.215], [3.659, 2.933, 8.511], [5.736, 0.693, 1.804], [7.138, 2.399, 3.14], [10.448, 1.169, 3.738], [2.376, 4.868, 1.794], [1.542, 8.18, 8.141], [1.947, 5.103, 8.262], [8.187, 7.087, 3.925], [7.977, 0.828, 5.103], [2.794, 6.695, 6.137], [5.907, 9.413, 10.575], [9.595, 0.958, 7.325], [0.848, 2.495, 1.112], [5.14, 2.595, 6.228], [4.256, 9.706, 3.197], [6.652, 7.102, 10.848], [4.673, 0.705, 8.656], [10.914, 7.488, 5.387], [10.292, 3.515, 3.056], [5.905, 6.92, 6.191], [0.433, 9.906, 9.495], [2.715, 3.86, 5.935], [5.936, 3.405, 0.942], [3.112, 7.042, 3.489], [6.709, 1.039, 10.208], [2.664, 10.52, 8.026], [10.566, 10.984, 1.526], [4.024, 6.971, 8.339], [10.862, 8.68, 0.489], [5.097, 9.086, 8.303], [4.648, 3.155, 3.602], [4.378, 8.038, 1.127], [0.314, 6.647, 9.71], [10.487, 5.243, 0.937], [9.546, 4.428, 5.715], [1.124, 1.698, 8.272], [2.772, 1.316, 10.755]], "Te": [[3.486, 5.237, 7.172], [8.66, 4.309, 9.875], [6.429, 0.718, 3.693], [5.552, 2.336, 8.107], [1.222, 5.123, 0.24], [7.254, 8.575, 0.985], [0.091, 5.773, 8.048], [0.927, 9.912, 7.508], [5.814, 8.093, 4.706], [7.22, 6.707, 7.708], [3.774, 10.052, 1.335], [7.843, 3.714, 5.825], [0.408, 3.319, 4.572], [2.703, 2.326, 1.58], [9.146, 5.984, 2.505]], "Ti": [[4.682, 7.864, 10.054], [3.509, 8.518, 7.38], [6.265, 10.434, 8.986], [10.317, 2.024, 8.596], [10.115, 10.361, 10.867], [1.33, 8.316, 10.313], [2.8, 1.332, 8.966], [2.967, 10.149, 4.561], [8.222, 10.878, 6.819], [1.448, 6.845, 4.495], [3.515, 6.461, 1.876], [10.266, 1.908, 1.938], [3.639, 2.589, 5.025], [6.872, 1.782, 0.815], [5.946, 5.325, 0.338], [0.423, 9.074, 2.358], [9.321, 10.816, 4.082], [6.115, 4.034, 2.92], [9.252, 8.099, 5.085]]}}, "structure_relaxed_by_dft": {"cubic_cell_side_angstrom": 11.083, "positions_angstrom": {"O": [[8.931, 7.476, 6.83], [4.459, 5.863, 10.82], [2.783, 0.504, 2.349], [3.295, 8.831, 10.01], [6.84, 9.585, 4.509], [4.318, 8.925, 5.587], [7.589, 5.136, 1.868], [10.037, 0.945, 10.024], [7.107, 5.121, 7.168], [2.028, 9.36, 1.157], [8.626, 3.046, 8.736], [9.007, 5.955, 8.856], [6.867, 4.69, 9.938], [3.269, 0.746, 5.188], [6.864, 1.041, 7.649], [6.957, 4.706, 4.501], [8.847, 7.464, 1.363], [0.834, 5.09, 4.375], [1.52, 9.649, 3.733], [5.102, 5.456, 2.218], [2.23, 9.492, 6.289], [0.47, 7.321, 2.838], [9.935, 9.244, 3.498], [8.026, 0.05, 2.758], [9.389, 9.951, 5.826], [2.061, 6.882, 0.427], [8.534, 9.571, 10.884], [1.972, 2.657, 3.742], [8.839, 2.201, 1.058], [10.827, 4.177, 9.03], [7.892, 9.988, 8.226], [3.661, 3.111, 8.567], [5.767, 0.572, 1.859], [7.106, 2.376, 3.146], [10.573, 1.035, 3.817], [2.361, 4.863, 1.756], [1.57, 8.352, 8.317], [1.96, 5.3, 8.348], [8.479, 7.097, 4.063], [7.971, 0.829, 5.165], [2.633, 6.529, 6.004], [5.993, 9.267, 10.393], [9.805, 1.18, 7.254], [0.817, 2.402, 1.201], [5.07, 2.58, 6.328], [4.257, 9.694, 3.207], [6.673, 7.05, 11.015], [4.799, 0.973, 8.961], [0.134, 7.61, 5.459], [10.292, 3.386, 3.14], [6.304, 7.377, 6.162], [0.59, 10.06, 9.737], [2.614, 3.772, 6.046], [6.011, 3.329, 0.991], [3.048, 7.024, 3.422], [6.909, 0.888, 10.482], [2.684, 10.809, 8.286], [10.602, 11.008, 1.51], [4.405, 7.284, 8.38], [10.981, 8.686, 0.485], [5.173, 9.774, 7.978], [4.636, 3.141, 3.701], [4.386, 8.034, 1.147], [0.32, 6.739, 9.796], [10.638, 5.284, 0.944], [9.571, 4.512, 5.733], [1.132, 1.84, 8.528], [2.819, 1.458, 10.917]], "Te": [[3.362, 5.197, 7.109], [8.766, 4.414, 10.013], [6.446, 0.595, 3.749], [5.56, 2.532, 8.181], [1.232, 5.144, 0.201], [7.299, 8.622, 0.851], [0.044, 5.865, 8.151], [1.008, 10.092, 7.726], [5.682, 8.129, 4.537], [7.39, 6.957, 7.712], [3.783, 10.054, 1.36], [7.869, 3.856, 5.933], [0.343, 3.274, 4.631], [2.668, 2.26, 1.673], [9.186, 6.017, 2.541]], "Ti": [[4.726, 7.71, 10.246], [3.713, 8.897, 7.678], [6.417, 10.71, 9.084], [10.391, 2.08, 8.716], [10.213, 10.381, 10.946], [1.4, 8.377, 10.396], [2.837, 1.508, 9.136], [2.972, 10.111, 4.644], [8.359, 0.14, 6.912], [1.453, 6.755, 4.43], [3.529, 6.401, 1.834], [10.317, 1.828, 1.994], [3.624, 2.518, 5.07], [6.992, 1.706, 0.981], [6.028, 5.234, 0.422], [0.411, 9.041, 2.346], [9.338, 10.885, 4.103], [6.142, 3.967, 2.99], [9.558, 8.145, 5.153]]}}, "run_times": ["melt and quench on the learned potential PET-MAD-S 1.6 (with VASP's single points, to correct its pressure), 6 runs (99 to 102 atoms): 7,554 to 10,358 s each on 4 vCPUs (AMD EPYC).", "r²SCAN+rVV10 relaxation in VASP, 6 runs (99 to 102 atoms): 676 to 5,525 s each on 16 vCPUs (AMD EPYC, Intel Xeon).", "r²SCAN response to a field in VASP, 4 runs (99 to 102 atoms): 1,307 to 2,439 s each on 16 vCPUs (AMD EPYC).", "r²SCAN+rVV10 force constants in VASP, 4 runs (99 to 102 atoms): 545 to 670 s each on 16 vCPUs (AMD EPYC, Intel Xeon).", "r²SCAN+rVV10 elastic constants in VASP, 6 runs (99 to 102 atoms): 973 to 2,402 s each on 16 vCPUs (AMD EPYC, Intel Xeon).", "HSE06 levels in VASP, 4 runs (99 to 102 atoms): 204 to 359 s each on 16 vCPUs (AMD EPYC, Intel Xeon).", "r²SCAN optical spectrum in VASP, 4 runs (99 to 102 atoms): 492 to 921 s each on 16 vCPUs (AMD EPYC)."]}